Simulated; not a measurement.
{"formula": "CrVO3", "space_group": "R-3", "property": "infrared spectrum", "method": {"name": "r²SCAN+U (U = 1 eV on Cr and 1 eV on V), from the harmonic vibrations at Γ and the Born charges, with those charges from Berry phases, and with the electronic permittivity in HSE06", "program": "dft", "known_error": "In our tests of r²SCAN on 200 measured infrared and Raman lines of 41 crystals, half of the frequencies were within 1.6% and nine in ten within 7%, soft ones worst, but no intensity was compared with a measurement; none of those tests was on a magnet."}, "notes": ["In our tests HSE06's electronic permittivity was 5% below the measured one in MnO, and 7 to 25% below PBEsol+U's in four oxides.", "By symmetry, the optical modes are 5Ag + 5Eg, seen in Raman spectra alone; and 4Au + 4Eu, seen in infrared spectra alone.", "Only a few kinds of bond are examined in naming a mode's motion, so it may also stretch others.", "The lines are at their harmonic, transverse frequencies. Stability away from Γ wasn't calculated. Intensities are areas, averaged over directions and for a mole of the formula as it's written. A relative one has the largest as 100, and is null where symmetry forbids the line. Brackets give the direction of the field that is absorbed. Only the main shares of the kinetic energy are given.", "The remaining notes are on the crystal's structure and ground state.", "In our tests on oxides, the gap in r²SCAN with a U missed measured ones by 0.5 eV on average, and was about as often too wide as too narrow.", "r²SCAN+U can choose the wrong magnetic order, or give one to a crystal that really has none."], "structure": {"cell": {"a": 4.991, "c": 13.812}, "sites": [["Cr", "6c", 0, 0, 0.1531], ["V", "6c", 0, 0, 0.3504], ["O", "18f", 0.001, 0.3064, 0.7511]], "relaxed_in": "r²SCAN+U (U = 1 eV on Cr and 1 eV on V)", "starting_structure": "a calculated one from the Open Quantum Materials Database"}, "values": {"infrared_active_lines": 8, "strongest_line_cm-1": 502, "its_intensity_km_per_mol": 2427, "total_intensity_km_per_mol": 4686, "highest_polar_longitudinal_frequency_cm-1": 730, "lines": [{"frequency_cm-1": 235, "symmetry": "Ag", "relative_intensity": null, "raman_active": true, "kinetic_energy": "V 69%, Cr 28%"}, {"frequency_cm-1": 289, "symmetry": "Eg", "relative_intensity": null, "raman_active": true, "kinetic_energy": "V 44%, Cr 36%, O 20%"}, {"frequency_cm-1": 298, "symmetry": "Eu (⊥ c)", "relative_intensity": 1, "raman_active": false, "kinetic_energy": "V 53%, Cr 45%"}, {"frequency_cm-1": 305, "symmetry": "Ag", "relative_intensity": null, "raman_active": true, "kinetic_energy": "Cr 68%, V 27%"}, {"frequency_cm-1": 335, "symmetry": "Eg", "relative_intensity": null, "raman_active": true, "kinetic_energy": "O 73%, V 19%"}, {"frequency_cm-1": 358, "symmetry": "Au (∥ c)", "relative_intensity": 20, "raman_active": false, "kinetic_energy": "O 74%, V 25%"}, {"frequency_cm-1": 374, "symmetry": "Eg", "relative_intensity": null, "raman_active": true, "kinetic_energy": "Cr 52%, V 34%"}, {"frequency_cm-1": 384, "symmetry": "Eu (⊥ c)", "relative_intensity": 15, "raman_active": false, "kinetic_energy": "O 92%"}, {"frequency_cm-1": 426, "symmetry": "Au (∥ c)", "relative_intensity": 0, "raman_active": false, "kinetic_energy": "Cr 45%, V 40%"}, {"frequency_cm-1": 434, "symmetry": "Ag", "relative_intensity": null, "raman_active": true, "kinetic_energy": "O 98%"}, {"frequency_cm-1": 473, "symmetry": "Eg", "relative_intensity": null, "raman_active": true, "kinetic_energy": "O 97%", "motion": "stretches Cr–O and V–O"}, {"frequency_cm-1": 502, "symmetry": "Eu (⊥ c)", "relative_intensity": 100, "raman_active": false, "kinetic_energy": "O 81%", "motion": "stretches V–O and Cr–O"}, {"frequency_cm-1": 503, "symmetry": "Au (∥ c)", "relative_intensity": 46, "raman_active": false, "kinetic_energy": "O 80%, Cr 19%", "motion": "stretches Cr–O and V–O"}, {"frequency_cm-1": 531, "symmetry": "Ag", "relative_intensity": null, "raman_active": true, "kinetic_energy": "O 96%", "motion": "stretches Cr–O and V–O"}, {"frequency_cm-1": 557, "symmetry": "Eu (⊥ c)", "relative_intensity": 9, "raman_active": false, "kinetic_energy": "O 93%", "motion": "stretches Cr–O"}, {"frequency_cm-1": 589, "symmetry": "Eg", "relative_intensity": null, "raman_active": true, "kinetic_energy": "O 96%", "motion": "stretches Cr–O and V–O"}, {"frequency_cm-1": 602, "symmetry": "Au (∥ c)", "relative_intensity": 0, "raman_active": false, "kinetic_energy": "O 100%", "motion": "stretches Cr–O and V–O"}, {"frequency_cm-1": 668, "symmetry": "Ag", "relative_intensity": null, "raman_active": true, "kinetic_energy": "O 100%", "motion": "stretches V–O and Cr–O"}]}, "ground_state": {"method": "r²SCAN+U", "program": "dft", "energy_above_hull_meV_per_atom": 1, "magnetic_order": "antiferromagnetic"}, "notes_on_the_results": {"notes": ["The Born charges, as means over directions and each element's atoms, are 3.31 for Cr, 3.68 for V and −2.33 for O. A line's dipole needn't follow from the mean Born charges, since their principal values run from −3.27 to −1.45 for O."]}, "run_times": {"this_property": ["r²SCAN+U finite-difference Γ-point phonons with their ground state (20 atoms, 196 k-points, spin-polarised): 25 min on 16 vCPUs (Intel Xeon).", "r²SCAN+U single point with Berry-phase polarisation, 11 runs (20 atoms, 8×8×8 k-mesh, spin-polarised): 45 s to 5.9 min each on 16 vCPUs (Intel Xeon), summing to 42 min.", "HSE06 single point (20 atoms, 49 k-points, spin-polarised): 4.6 min on 16 vCPUs (Intel Xeon).", "HSE06 DFPT permittivity and Born charges with their ground state (20 atoms, 49 k-points, further k-points of its own for the field's response, spin-polarised): 5.0 min on 32 vCPUs (Intel Xeon).", "Together these used 22 vCPU-hours."]}}